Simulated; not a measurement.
{"formula": "PbTm2Se4", "space_group": "Pnma", "property": "dielectric response", "method": {"name": "r²SCAN perturbation theory for the field, and r²SCAN+rVV10 finite displacements for the vibrations, at 0 K", "program": "our DFT code", "known_error": "In our tests of r²SCAN on salts of Pb or Bi, without spin–orbit coupling, the static permittivity was typically 17% from the measured one and up to 68% (12 crystals), and no electronic permittivity under 10 was compared with a measurement, but no tested crystal had 4f in the core."}, "notes": ["The indices and the reflectance, at normal incidence, hold well below the gap and above the vibrations, and the polarisability is by Clausius and Mossotti's relation. A single permittivity is a mean over directions, and the single index and the reflectance follow from the mean electronic permittivity. The principal indices are listed lowest first, and the birefringence is their spread.", "Tensors have x along a and y in the plane of a and b, and a Born tensor is that of the atom at its site's listed position, with a row for each direction of the field. An element's sites are numbered in the structure's order.", "The listed frequencies are harmonic, at Γ and transverse, with each degenerate set given once. Stability away from Γ wasn't calculated.", "The remaining notes are on the crystal's structure and ground state.", "Tm is calculated as trivalent, with its 4f electrons held in the core, so their moment and levels are left out. Its PAW file is pslibrary's, regenerated with an added f projector that was set by agreement with VASP.", "Tm's empty 4f level may really lie below the conduction band, and narrow the gap.", "The gap in r²SCAN+rVV10 is usually too narrow, unless a real 4f level lies inside it.", "With spin–orbit coupling a gap in r²SCAN+rVV10 is usually too narrow, so it needn't be nearer the real one than the gap without.", "The ground state's values with spin–orbit coupling are our DFT code's without it, plus the changes that VASP finds in r²SCAN, since our DFT code can't add it with our PAW files that hold 4f electrons in the core."], "caution": "The crystal's structure or ground state is in some doubt; see the notes after the results.", "values": {"static_permittivity": 46.3, "electronic_permittivity": 8.23, "ionic_permittivity": 38.1, "refractive_index": 2.87, "principal_refractive_indices": [2.858, 2.862, 2.884], "birefringence": 0.026, "reflectance_below_the_gap": 0.233, "electronic_polarisability_Å3_per_formula_unit": 31.3, "static_permittivity_tensor": [[58.5, 0, 0], [0, 54.3, 0], [0, 0, 26.1]], "electronic_permittivity_tensor": [[8.17, 0, 0], [0, 8.32, 0], [0, 0, 8.19]], "born_charges_e": [{"site": "Pb", "mean": 4.16, "tensor": [[4.51, 0, 0.04], [0, 4.06, 0], [0.01, 0, 3.91]]}, {"site": "Tm1", "mean": 4.02, "tensor": [[3.28, 0, -0.26], [0, 4.21, 0], [-0.55, 0, 4.58]]}, {"site": "Tm2", "mean": 3.87, "tensor": [[3.55, 0, 0], [0, 4.3, 0], [-0.43, 0, 3.74]]}, {"site": "Se1", "mean": -2.99, "tensor": [[-2.99, 0, -0.55], [0, -3.16, 0], [-0.08, 0, -2.83]]}, {"site": "Se2", "mean": -3.04, "tensor": [[-3.02, 0, -0.03], [0, -3.36, 0], [-0.12, 0, -2.74]]}, {"site": "Se3", "mean": -3.05, "tensor": [[-2.29, 0, 0.52], [0, -3.53, 0], [0.44, 0, -3.34]]}, {"site": "Se4", "mean": -2.96, "tensor": [[-3.04, 0, 0.41], [0, -2.52, 0], [0.28, 0, -3.33]]}], "infrared_active_frequencies_cm-1": [26, 28, 34, 35, 45, 45, 49, 66, 79, 81, 92, 93, 97, 99, 117, 118, 119, 133, 136, 141, 145, 150, 152, 159, 161, 167, 179, 181, 185, 199, 206, 210], "permittivity_that_each_adds": [11.2, 2.33, 0.35, 11.6, 0.11, 0.16, 0.42, 1.07, 1.59, 0.0, 1.08, 0.19, 0.0, 0.06, 1.64, 0.01, 2.42, 0.36, 0.95, 0.61, 0.02, 0.22, 0.08, 0.48, 0.42, 0.6, 0.0, 0.0, 0.01, 0.0, 0.02, 0.1], "other_optical_frequencies_cm-1": [21, 22, 24, 29, 35, 36, 42, 44, 45, 51, 52, 56, 60, 61, 71, 77, 81, 93, 94, 96, 101, 104, 113, 120, 120, 121, 133, 134, 134, 139, 140, 141, 142, 144, 145, 146, 149, 150, 151, 152, 154, 162, 166, 168, 181, 186, 187, 212, 214], "highest_polar_longitudinal_frequency_cm-1": 224}, "structure": {"cell": {"a": 12.407, "b": 4.048, "c": 14.78}, "sites": [["Pb", "4c", 0.2228, 0.25, 0.1686], ["Tm", "4c", 0.0578, 0.25, 0.3917], ["Tm", "4c", 0.0829, 0.25, 0.9021], ["Se", "4c", 0.0921, 0.25, 0.5769], ["Se", "4c", 0.2943, 0.25, 0.832], ["Se", "4c", 0.3715, 0.25, 0.5288], ["Se", "4c", 0.4798, 0.25, 0.2865]], "relaxed_in": "r²SCAN+rVV10", "starting_structure": "a calculated one from the Materials Project"}, "ground_state": {"method": "r²SCAN+rVV10", "program": "our DFT code", "energy_above_hull_meV_per_atom": 7, "magnetic_order_without_4f_moments": "none"}, "notes_on_the_results": {"notes": ["Of the 38.1 that the ions add to the mean permittivity, 11.6 comes from the vibration at 35 cm⁻¹ (kinetic energy 63% Pb, 20% Se and 17% Tm) and 11.2 from that at 26 cm⁻¹ (74% Pb, 15% Tm and 11% Se). The polar vibrations' mean frequency, weighted by what each adds and taken over inverse squares, is 35 cm⁻¹.", "The lowest optical vibration's kinetic energy is 83% Pb, and the highest one's 84% Se and 13% Tm.", "The structure's symmetry forbids piezoelectricity.", "The remaining notes are on the crystal's structure and ground state.", "Learned potentials relaxed some other structures of this formula and put them higher, and DFT didn't calculate them, so one may still be lower.", "The ground state's band edges weren't searched for again with spin–orbit coupling, so its gap with that may be too wide."]}, "run_times": {"this_property": ["Our DFT code, r²SCAN+rVV10 finite-difference Γ-point phonons with their ground state (28 atoms, 24 k-points): 29 min on 16 vCPUs (Intel Xeon).", "Our DFT code, r²SCAN DFPT permittivity and Born charges with their ground state (28 atoms, 24 k-points, 128-point k-mesh for the field's response in a reduced basis): 18 min on 16 vCPUs (Intel Xeon).", "Together these used 12 vCPU-hours."]}}